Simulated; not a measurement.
{"formula": "CdTe", "space_group": "F-43m", "property": "relaxed structure and formation energy", "method": {"name": "r²SCAN+rVV10", "program": "dft", "known_error": "On compounds with a large volume per atom in our tests, it missed measured formation enthalpies by 0.06 eV per atom and volumes by 1.7% on average. Its competing phases and elements may have used one too. Put on one zero, their energies agreed within 0.13 meV per atom in nine of ten, but about one magnetic run in fifty ended in another state."}, "notes": ["A learned potential took the relaxation's first steps, and DFT finished it. No distortion of lower symmetry was looked for, except any that an order of spins or orbitals brings, so the crystal may be unstable against one.", "The values with spin–orbit coupling rest on a further run, with no atom moved. All the others leave it out.", "The hull is built from a list of measured and predicted phases of these elements, in the same method. Most of those were relaxed by a learned potential and then loosely by DFT, which in a few left the potential's cell as it was.", "The formation energy is relative to hcp Cd and trigonal Te.", "Without spin–orbit coupling, a narrow gap in r²SCAN+rVV10 of a compound of Sb, Te, Hg or Tl can be too wide as well as too narrow.", "With spin–orbit coupling a gap in r²SCAN+rVV10 is usually too narrow, so it needn't be nearer the real one than the gap without."], "values": {"formation_energy_eV_per_atom": -0.517, "energy_above_hull_meV_per_atom": 0, "cohesive_energy_eV_per_atom": 2.43, "band_gap_eV": 1.17, "gap_is_direct": true, "least_direct_gap_eV": 1.17, "density_g_per_cm3": 5.75, "volume_Å3_per_atom": 34.65, "magnetic_order": "none", "formation_energy_with_spin_orbit_eV_per_atom": -0.509, "band_gap_with_spin_orbit_eV": 0.91, "least_direct_gap_with_spin_orbit_eV": 0.91, "dimensions_of_bonding": 3, "is_polar": false, "nearest_neighbours_Å": {"Cd–Te": 2.82}, "neighbours": {"Cd": "4 Te at 2.82 Å [CdTe₄ tetrahedron]", "Te": "4 Cd at 2.82 Å"}, "lowest_mixture_of_other_formulas": [{"formula": "CdTe2", "space_group": "Pa-3", "share_of_atoms": 0.75, "formation_energy_eV_per_atom": -0.306, "structure_is_by_analogy": true}, {"formula": "Cd", "share_of_atoms": 0.25}], "energy_above_that_mixture_meV_per_atom": -287}, "measured": ["Measured at an unlisted temperature: a = 6.480 Å (Wyckoff, Crystal Structures, volume 1, 1963; COD 9008840). The relaxed volume is 1.9% larger.", "The measured enthalpy of formation is −0.523 eV per atom, at 298 K, by metal solution calorimetry, taken here to be of the form with space group F-43m (quoted by Brebrick, Journal of Phase Equilibria and Diffusion, 2010).", "The measured band gap is 1.61 eV, at 4.5 K, by photoluminescence, on a film, taken here to be of the form with space group F-43m (Kosyak et al., Journal of Alloys and Compounds, 2016).", "The measured binding energy of the exciton is about 0.0101 eV (quoted by Donegan and Rakovich, 2014).", "The measured distance between the levels that may invert is 1.6 eV (quoted by Neverov et al., arXiv:2002.02283, 2020).", "The measured electron mass is 0.096 mₑ, a polaron mass, which includes the coupling to phonons (quoted by Dremin et al., arXiv:cond-mat/0501516, 2005).", "The measured hole mass is 0.72 mₑ, of the heavy hole (quoted by Mikhailov et al., arXiv:2304.07135, 2023).", "The measured positron lifetime in the perfect crystal is 287 ps (quoted by Šedivý et al., Scientific Reports, 2016).", "The measured positron lifetime in a vacancy of Cd is 325 ps, with the assignment to this vacancy being the paper's, on an electron-irradiated sample (quoted by Šedivý et al., Scientific Reports, 2016).", "The measured bulk modulus is 42.4 GPa (quoted by Toher et al., arXiv:1611.05714, 2016).", "The measured hardness is about 0.53 GPa, a Knoop hardness, near room temperature, on a single crystal (quoted by Cho et al., arXiv:2605.29079, 2026).", "The measured Debye temperature is 161 K, from the low-temperature heat capacity (Birch, Journal of Physics C: Solid State Physics, 1975).", "The measured melting point is 1365 K (quoted by Nasar and Shamsuddin, Defence Science Journal, 2000).", "The measured heat capacity is 25 J/(K·mol of atoms), at 298 K, from published high-temperature heat capacities (assessed by Brebrick, Journal of Phase Equilibria and Diffusion, 2010).", "The measured linear thermal expansion is 4.7 × 10⁻⁶/K, at 300 K (quoted by Adachi, Properties of Semiconductor Alloys, 2009).", "The measured thermal conductivity of the lattice is 7.5 W/(m K), at 300 K (quoted by Toher et al., arXiv:1407.7789, 2014).", "The measured highest Raman-active phonon that isn't an LO mode is 141 cm⁻¹, at room temperature, by Raman scattering, on a film (Kosyak et al., Journal of Alloys and Compounds, 2016).", "The measured static permittivity is 10.31, extrapolated to 0 K, by low-frequency capacitance measurements (Strzalkowski et al., Applied Physics Letters, 1976).", "The measured electronic permittivity is 7.21, at 300 K (quoted by Skelton et al., arXiv:2005.00277, 2020).", "The measured refractive index is 2.672, for light of 10 μm, at 300 K (quoted by Durvasula and Murarka, GACIAC HB-84-01, 1984).", "The measured electron mobility is 1050 cm²/(V s) (quoted on the web site oreilly.com).", "The measured hole mobility is 100 cm²/(V s) (quoted on the web site oreilly.com).", "The measured ionisation energy is 5.78 eV, on the (110) face (quoted by Ye, arXiv:1603.01428, 2016).", "The measured electron affinity is 4.28 eV (quoted by Devi et al., Beilstein Journal of Nanotechnology, 2025).", "The measured elastic constants are C₁₁ = 53.8 GPa, C₁₂ = 37.4 GPa and C₄₄ = 20.2 GPa, at room temperature, on a single crystal (quoted by Yousefpour and Bhattacharya, arXiv:2612.09144, 2026).", "A measured enthalpy of formation is usually for about 298 K, and from the elements in their standard states. It includes zero-point motion and the heat that the compound and its elements take up from 0 K, which a calculated formation energy leaves out.", "A measured gap includes the effects of vibrations and of spin–orbit coupling, which usually narrow it, and an optical one is lower again by the exciton's binding. Where the gap is indirect, a value that isn't said to be direct or indirect may be the lowest direct gap.", "Measured: band gap 1.5 eV (sphalerite, at Γ).", "Measured: band gap 1.45 eV (bulk).", "Measured: band gap 1.44 eV (298 K).", "Measured: band gap 1.4 eV (zincblende).", "Measured: band gap 1.4 eV (p-type electrode).", "Measured: cohesive energy 2.08 eV per atom (β, 298 K).", "Measured: cohesive energy 94.6 kcal/mol (atomization energy per formula unit).", "Measured: cohesive energy 96 kcal/mol (four-coordinate structure).", "Measured: density 5.85 g/cm³ (300 K).", "Measured: density 5.854 g/cm³ (given as specific gravity).", "Measured: density 5.86 g/cm³ (300 K).", "Measured: formation enthalpy -0.477 eV/atom (298 K).", "Measured: formation enthalpy -24.33 kcal/mol (ZnS type, 298 K).", "Measured: formation enthalpy -101 kJ/mol, or -0.523 eV per atom (at 298 K, by metal solution calorimetry).", "Measured: volume 34.01 Å³/atom (diffraction)."], "structure": {"cell": {"a": 6.52}, "sites": [["Cd", "4a", 0, 0, 0], ["Te", "4c", 0.25, 0.25, 0.25]], "relaxed_in": "r²SCAN+rVV10", "before_relaxation": {"source": "a measured one from the Crystallography Open Database", "space_group": "F-43m", "cell": {"a": 6.48}, "sites": [["Cd", "4a", 0, 0, 0], ["Te", "4c", 0.25, 0.25, 0.25]]}}, "notes_on_the_results": {"notes": ["Through its 4 Te, Cd shares corners with 12 Cd (Cd–Te–Cd 109°).", "Another structure of this formula, one from the Materials Project in space group P6_3mc, lies 3 meV per atom above the crystal, which counts as a tie, and has nearly the same volume.", "The relaxed crystal is itself among the listed phases, one from the Materials Project, and the Materials Project or the COD lists a sample in its space group.", "No moments survive from a start with parallel spins.", "The band gap is direct, at Γ."]}, "run_times": {"relaxation_and_ground_state": ["r²SCAN+rVV10 single point, 3 runs (2 atoms): from 3 s (5×5×5 k-mesh) to 5 s (8×8×8 k-mesh) on 4 vCPUs, summing to 12 s.", "r²SCAN+rVV10 relaxation (2 atoms, 5×5×5 k-mesh, 5 steps): 5 s on 4 vCPUs (Intel Xeon 6975P-C).", "r²SCAN+rVV10 single point with band energies, 2 runs (2 atoms, 5×5×5 k-mesh): 2 s (bands at 2 k-points) and 6 s (bands at 47 k-points) on 4 vCPUs.", "r²SCAN+rVV10+SOC single point with band energies, 2 runs (2 atoms, 5×5×5 k-mesh): 4 s (with a search for the band edges over many further k-points) and 6 s (bands at 6 k-points) on 4 vCPUs (Intel Xeon 6975P-C).", "Together these used 2.3 vCPU-minutes."]}}